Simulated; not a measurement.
{"series": "Al0.75Sc0.25N with 3n Ge on cation sites and n cation vacancies, in a cell of 48 formula units, stress-free", "what_changes": "the number n", "about": "These values are gathered from the members' own records, and the series may have further members that aren't given here. A pair of members is compared in the methods that have both. The methods disagree on it if two put it in opposite orders, each by more than any stated margin, and it's otherwise too close to tell if one is within that margin. Signs are counted likewise. A percentage is null where the mean size is within the margin. Agreement between methods doesn't show that they're right.", "quantities": [{"quantity": "the rock salt phase's energy over the wurtzite phase's, in meV per formula unit", "methods_and_checks": ["DFT, from structures that the learned potential PET-MAD proposed. Each semilocal functional has its own relaxations, and any other method is a single point on those of r²SCAN+rVV10. Rock salt's cations are always quasi-random. The nearest checks against measurements follow, for r²SCAN+rVV10. The dopant's share past which rock salt is lower than wurtzite, against where it first appears in films: 33% off on 4 values (mark 25%). This missed our marks. It's 49% against 35 to 40% in AlScN, 37% against 58% in ZnMgO, and 19% against 30% in AlCrN."], "members": [{"member": "n = 0 (Al36Sc12N48)", "r²SCAN+rVV10": 157.7, "r²SCAN": 202.4, "PBEsol": 74.5, "LDA": 53.4, "HSE06": 160.3}, {"member": "n = 1 (Al32Sc12Ge3N48)", "r²SCAN+rVV10": 178.0, "r²SCAN": 223.3, "PBEsol": 97.9, "LDA": 77.3, "HSE06": 188.0}, {"member": "n = 2 (Al28Sc12Ge6N48)", "r²SCAN+rVV10": 182.0, "r²SCAN": 227.3, "PBEsol": 104.6, "LDA": 84.3, "HSE06": 198.7}, {"member": "n = 3 (Al24Sc12Ge9N48)", "r²SCAN+rVV10": 195.2, "r²SCAN": 240.0, "PBEsol": 126.3, "LDA": 106.6, "HSE06": 219.5}], "agreement": {"margin": 2.0, "all methods": {"on_each_member's_sign": {"agree": 4, "disagree": 0}, "on_each_pair's_order": {"agree": 6, "disagree": 0}}, "r²SCAN against r²SCAN+rVV10": {"on_each_member's_sign": {"agree": 4, "disagree": 0}, "on_each_pair's_order": {"agree": 6, "disagree": 0}, "mean_difference": 45.0, "mean_absolute_difference_as_percent_of_the_mean_size": 25.3, "mean_absolute_difference_in_changes_between_members_as_percent_of_their_mean_size": 2.0}, "PBEsol against r²SCAN+rVV10": {"on_each_member's_sign": {"agree": 4, "disagree": 0}, "on_each_pair's_order": {"agree": 6, "disagree": 0}, "mean_difference": -77.4, "mean_absolute_difference_as_percent_of_the_mean_size": 43.4, "mean_absolute_difference_in_changes_between_members_as_percent_of_their_mean_size": 39.1}, "LDA against r²SCAN+rVV10": {"on_each_member's_sign": {"agree": 4, "disagree": 0}, "on_each_pair's_order": {"agree": 6, "disagree": 0}, "mean_difference": -97.8, "mean_absolute_difference_as_percent_of_the_mean_size": 54.9, "mean_absolute_difference_in_changes_between_members_as_percent_of_their_mean_size": 43.0}, "HSE06 against r²SCAN+rVV10": {"on_each_member's_sign": {"agree": 4, "disagree": 0}, "on_each_pair's_order": {"agree": 6, "disagree": 0}, "mean_difference": 13.4, "mean_absolute_difference_as_percent_of_the_mean_size": 7.5, "mean_absolute_difference_in_changes_between_members_as_percent_of_their_mean_size": 61.6}}}, {"quantity": "the wurtzite phase's gap, in eV", "methods_and_checks": ["DFT, from structures that the learned potential PET-MAD proposed. Each semilocal functional has its own relaxations, and any other method is a single point on those of r²SCAN+rVV10. The gap counts a defect's level. The nearest checks against measurements follow. The HSE06 gap, against AlScN, AlBN, AlYN and ZnMgO films: 12% off on 13 values (mark 10%); the changes are 39% off; 7 of 8 go the right way. This missed our marks."], "members": [{"member": "n = 0 (Al36Sc12N48)", "r²SCAN+rVV10": 3.93, "r²SCAN": 3.97, "PBEsol": 3.43, "LDA": 3.4, "HSE06": 4.81}, {"member": "n = 1 (Al32Sc12Ge3N48)", "r²SCAN+rVV10": 3.08, "r²SCAN": 3.08, "PBEsol": 2.59, "LDA": 2.71, "HSE06": 3.87}, {"member": "n = 2 (Al28Sc12Ge6N48)", "r²SCAN+rVV10": 2.92, "r²SCAN": 2.91, "PBEsol": 2.42, "LDA": 2.59, "HSE06": 3.72}, {"member": "n = 3 (Al24Sc12Ge9N48)", "r²SCAN+rVV10": 2.78, "r²SCAN": 2.77, "PBEsol": 2.28, "LDA": 2.44, "HSE06": 3.62}], "agreement": {"margin": 0.03, "all methods": {"on_each_member's_sign": {"agree": 4, "disagree": 0}, "on_each_pair's_order": {"agree": 6, "disagree": 0}}, "r²SCAN against r²SCAN+rVV10": {"on_each_member's_sign": {"agree": 4, "disagree": 0}, "on_each_pair's_order": {"agree": 6, "disagree": 0}, "mean_difference": 0.005, "mean_absolute_difference_as_percent_of_the_mean_size": 0.5, "mean_absolute_difference_in_changes_between_members_as_percent_of_their_mean_size": 4.4}, "PBEsol against r²SCAN+rVV10": {"on_each_member's_sign": {"agree": 4, "disagree": 0}, "on_each_pair's_order": {"agree": 6, "disagree": 0}, "mean_difference": -0.498, "mean_absolute_difference_as_percent_of_the_mean_size": 15.7, "mean_absolute_difference_in_changes_between_members_as_percent_of_their_mean_size": 0.8}, "LDA against r²SCAN+rVV10": {"on_each_member's_sign": {"agree": 4, "disagree": 0}, "on_each_pair's_order": {"agree": 6, "disagree": 0}, "mean_difference": -0.393, "mean_absolute_difference_as_percent_of_the_mean_size": 12.4, "mean_absolute_difference_in_changes_between_members_as_percent_of_their_mean_size": 17.5}, "HSE06 against r²SCAN+rVV10": {"on_each_member's_sign": {"agree": 4, "disagree": 0}, "on_each_pair's_order": {"agree": 6, "disagree": 0}, "mean_difference": 0.828, "mean_absolute_difference_as_percent_of_the_mean_size": 26.0, "mean_absolute_difference_in_changes_between_members_as_percent_of_their_mean_size": 8.6}}}, {"quantity": "the barrier to uniform reversal by the layered hexagonal structure, in meV per formula unit", "methods_and_checks": ["DFT, from structures that the learned potential PET-MAD proposed. Each semilocal functional has its own relaxations, and any other method is a single point on those of r²SCAN+rVV10. A barrier is its top over the starting state, so it leaves out the larger climb from any lower structure on the way. Barriers have no measured values. The nearest checks against measurements follow, for r²SCAN+rVV10. The steepest slope of a uniform reversal's energy against its polarisation, in stress-free cells, against alloy films' coercive fields: 4.0 times as large on 9 values (mark 50%). This missed our marks. In clamped AlScN it's 6 times. Films switch by nuclei and moving walls. That slope's relative changes, against those of coercive fields: the changes are 39% off; 12 of 14 go the right way. This met our marks."], "members": [{"member": "n = 0 (Al36Sc12N48)", "r²SCAN+rVV10": 117.4, "r²SCAN": 126.8, "PBEsol": 85.4, "LDA": 79.8, "HSE06": 115.3}, {"member": "n = 1 (Al32Sc12Ge3N48)", "r²SCAN+rVV10": 138.3, "r²SCAN": 148.7, "PBEsol": 103.7, "LDA": 97.8, "HSE06": 137.6}, {"member": "n = 2 (Al28Sc12Ge6N48)", "r²SCAN+rVV10": 154.7, "r²SCAN": 164.8, "PBEsol": 118.5, "LDA": 113.3, "HSE06": 154.8}, {"member": "n = 3 (Al24Sc12Ge9N48)", "r²SCAN+rVV10": 160.7, "r²SCAN": 170.9, "PBEsol": 124.6, "LDA": 120.1, "HSE06": 161.6}], "agreement": {"margin": 2.0, "all methods": {"on_each_member's_sign": {"agree": 4, "disagree": 0}, "on_each_pair's_order": {"agree": 6, "disagree": 0}}, "r²SCAN against r²SCAN+rVV10": {"on_each_member's_sign": {"agree": 4, "disagree": 0}, "on_each_pair's_order": {"agree": 6, "disagree": 0}, "mean_difference": 10.0, "mean_absolute_difference_as_percent_of_the_mean_size": 7.0, "mean_absolute_difference_in_changes_between_members_as_percent_of_their_mean_size": 2.1}, "PBEsol against r²SCAN+rVV10": {"on_each_member's_sign": {"agree": 4, "disagree": 0}, "on_each_pair's_order": {"agree": 6, "disagree": 0}, "mean_difference": -34.7, "mean_absolute_difference_as_percent_of_the_mean_size": 24.3, "mean_absolute_difference_in_changes_between_members_as_percent_of_their_mean_size": 9.6}, "LDA against r²SCAN+rVV10": {"on_each_member's_sign": {"agree": 4, "disagree": 0}, "on_each_pair's_order": {"agree": 6, "disagree": 0}, "mean_difference": -40.0, "mean_absolute_difference_as_percent_of_the_mean_size": 28.0, "mean_absolute_difference_in_changes_between_members_as_percent_of_their_mean_size": 7.9}, "HSE06 against r²SCAN+rVV10": {"on_each_member's_sign": {"agree": 4, "disagree": 0}, "on_each_pair's_order": {"agree": 6, "disagree": 0}, "mean_difference": -0.45, "mean_absolute_difference_as_percent_of_the_mean_size": 0.7, "mean_absolute_difference_in_changes_between_members_as_percent_of_their_mean_size": 6.7}}}, {"quantity": "the barrier on the lowest free path found, in meV per formula unit", "methods_and_checks": ["DFT, from structures that the learned potential PET-MAD proposed. Each semilocal functional has its own relaxations, and any other method is a single point on those of r²SCAN+rVV10. A barrier is its top over the starting state, so it leaves out the larger climb from any lower structure on the way. On a free path the rows of atoms needn't reverse in step, so its barrier depends on the cell's size. The main method is r²SCAN+rVV10. The other methods have only the saddle that is highest in the main one. Barriers have no measured values. The nearest checks against measurements follow, for r²SCAN+rVV10. The steepest slope of a uniform reversal's energy against its polarisation, in stress-free cells, against alloy films' coercive fields: 4.0 times as large on 9 values (mark 50%). This missed our marks. In clamped AlScN it's 6 times. Films switch by nuclei and moving walls. That slope's relative changes, against those of coercive fields: the changes are 39% off; 12 of 14 go the right way. This met our marks."], "members": [{"member": "n = 0 (Al36Sc12N48)", "r²SCAN+rVV10": 75.2, "r²SCAN": 73.2, "PBEsol": 71.4, "LDA": 73.4, "HSE06": 72.3}, {"member": "n = 1 (Al32Sc12Ge3N48)", "r²SCAN+rVV10": 72.1, "r²SCAN": 72.3, "PBEsol": 66.9, "LDA": 66.7, "HSE06": 71.7}, {"member": "n = 2 (Al28Sc12Ge6N48)", "r²SCAN+rVV10": 61.8, "r²SCAN": 60.1, "PBEsol": 57.9, "LDA": 59.9, "HSE06": 58.7}, {"member": "n = 3 (Al24Sc12Ge9N48)", "r²SCAN+rVV10": 52.5, "r²SCAN": 50.0, "PBEsol": 49.8, "LDA": 51.7, "HSE06": 49.4}], "agreement": {"margin": 2.0, "all methods": {"on_each_member's_sign": {"agree": 4, "disagree": 0}, "on_each_pair's_order": {"agree": 5, "disagree": 0, "too_close_to_tell": 1}}, "r²SCAN against r²SCAN+rVV10": {"on_each_member's_sign": {"agree": 4, "disagree": 0}, "on_each_pair's_order": {"agree": 5, "disagree": 0, "too_close_to_tell": 1}, "mean_difference": -1.5, "mean_absolute_difference_as_percent_of_the_mean_size": 2.4, "mean_absolute_difference_in_changes_between_members_as_percent_of_their_mean_size": 10.7}, "PBEsol against r²SCAN+rVV10": {"on_each_member's_sign": {"agree": 4, "disagree": 0}, "on_each_pair's_order": {"agree": 6, "disagree": 0}, "mean_difference": -3.9, "mean_absolute_difference_as_percent_of_the_mean_size": 6.0, "mean_absolute_difference_in_changes_between_members_as_percent_of_their_mean_size": 9.7}, "LDA against r²SCAN+rVV10": {"on_each_member's_sign": {"agree": 4, "disagree": 0}, "on_each_pair's_order": {"agree": 6, "disagree": 0}, "mean_difference": -2.47, "mean_absolute_difference_as_percent_of_the_mean_size": 3.8, "mean_absolute_difference_in_changes_between_members_as_percent_of_their_mean_size": 17.7}, "HSE06 against r²SCAN+rVV10": {"on_each_member's_sign": {"agree": 4, "disagree": 0}, "on_each_pair's_order": {"agree": 5, "disagree": 0, "too_close_to_tell": 1}, "mean_difference": -2.37, "mean_absolute_difference_as_percent_of_the_mean_size": 3.6, "mean_absolute_difference_in_changes_between_members_as_percent_of_their_mean_size": 10.6}}}, {"quantity": "the polarisation that reverses by the layered hexagonal structure, in μC/cm²", "methods_and_checks": ["DFT, from structures that the learned potential PET-MAD proposed. Each semilocal functional has its own relaxations, and any other method is a single point on those of r²SCAN+rVV10. The nearest checks against measurements follow, for r²SCAN+rVV10. The polarisation, against the remanent one of AlScN, AlBN, AlYN, AlGdN, GaScN and ZnMgO films: 7% off on 15 values (mark 10%); the changes are 37% off; 6 of 6 go the right way. This met our marks."], "members": [{"member": "n = 0 (Al36Sc12N48)", "r²SCAN+rVV10": 116.9, "r²SCAN": 117.3, "PBEsol": 115.6, "LDA": 116.6}, {"member": "n = 1 (Al32Sc12Ge3N48)", "r²SCAN+rVV10": 116.1, "r²SCAN": 116.4, "PBEsol": 115.1, "LDA": 116.2}, {"member": "n = 2 (Al28Sc12Ge6N48)", "r²SCAN+rVV10": 112.8, "r²SCAN": 113.2, "PBEsol": 111.9, "LDA": 113.1}, {"member": "n = 3 (Al24Sc12Ge9N48)", "r²SCAN+rVV10": 109.6, "r²SCAN": 109.8, "PBEsol": 108.7, "LDA": 109.9}], "agreement": {"margin": 0.3, "all methods": {"on_each_member's_sign": {"agree": 4, "disagree": 0}, "on_each_pair's_order": {"agree": 6, "disagree": 0}}, "r²SCAN against r²SCAN+rVV10": {"on_each_member's_sign": {"agree": 4, "disagree": 0}, "on_each_pair's_order": {"agree": 6, "disagree": 0}, "mean_difference": 0.325, "mean_absolute_difference_as_percent_of_the_mean_size": 0.3, "mean_absolute_difference_in_changes_between_members_as_percent_of_their_mean_size": 2.8}, "PBEsol against r²SCAN+rVV10": {"on_each_member's_sign": {"agree": 4, "disagree": 0}, "on_each_pair's_order": {"agree": 6, "disagree": 0}, "mean_difference": -1.02, "mean_absolute_difference_as_percent_of_the_mean_size": 0.9, "mean_absolute_difference_in_changes_between_members_as_percent_of_their_mean_size": 5.2}, "LDA against r²SCAN+rVV10": {"on_each_member's_sign": {"agree": 4, "disagree": 0}, "on_each_pair's_order": {"agree": 6, "disagree": 0}, "mean_difference": 0.1, "mean_absolute_difference_as_percent_of_the_mean_size": 0.2, "mean_absolute_difference_in_changes_between_members_as_percent_of_their_mean_size": 7.9}}}]}